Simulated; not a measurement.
{"formula": "AgInW2O8", "space_group": "P2/c", "property": "Seebeck coefficient against doping and temperature", "of": {"carriers": "holes"}, "method": {"name": "Boltzmann equation at a constant relaxation time, on r²SCAN's bands with spin–orbit coupling", "program": "The DFT code and BoltzTraP2 26.3.1", "known_error": "In our only tests with gaps over 1 eV in r²SCAN, on three oxides and TiCoSb, whose gaps reach 2.2 eV, it fell short of all 14 measured coefficients, typically by a third. Our checks add no k-points between the lines that a note describes, so a value can occasionally be off by several times what they show, above all where many bands cross near an edge, as in a supercell."}, "notes": ["Each mass is that of one parabolic band with as many holes and the same conductivity or Seebeck coefficient.", "The values without an axis are for grains of all orientations side by side. In so low a symmetry the axes are the conductivity's principal ones, which are found anew at each doping and temperature.", "While one sign of carrier conducts, the coefficient depends on how the relaxation time changes with energy, and not on its length. The second set of values has scattering in proportion to the density of states, which in doped crystals missed measurements by more, nearly always falling short, and sometimes had the wrong sign.", "Doping only moves the Fermi level in the static crystal's bands, which is crude at 10²¹ per cm³. Phonon drag and polarons are left out, and whether the crystal can be so doped or so heated isn't calculated.", "The remaining notes are on the crystal's structure and ground state.", "r²SCAN puts Cu's and Ag's filled d levels too high, so such a compound's gap is typically 0.8 to 1.5 eV too narrow, and can close."], "caution": "Some of these results are doubtful; see the notes after them.", "structure": {"cell": {"a": 10.271, "b": 5.84, "c": 5.039, "beta": 90.84}, "sites": [["Ag", "2e", 0, 0.186, 0.25], ["In", "2f", 0.5, 0.1858, 0.25], ["W", "4g", 0.2597, 0.3223, 0.7549], ["O", "4g", 0.1476, 0.1319, 0.6197], ["O", "4g", 0.1714, 0.4051, 0.0622], ["O", "4g", 0.369, 0.3961, 0.4514], ["O", "4g", 0.3847, 0.1234, 0.8963]], "relaxed_in": "r²SCAN", "starting_structure": "a calculated one from the Materials Project"}, "values": {"net_doping_per_cm3": [1e+18, 1e+19, 1e+20, 1e+21], "seebeck_coefficient_microvolt_per_K": {"300 K": [765, 567, 370, 180], "600 K": [834, 635, 437, 240], "900 K": [862, 664, 466, 267]}, "seebeck_coefficient_with_scattering_by_density_of_states_microvolt_per_K": {"300 K": [700, 502, 305, 125], "600 K": [808, 610, 412, 222], "900 K": [856, 658, 460, 264]}, "seebeck_coefficient_by_axis_microvolt_per_K": {"best conducting": {"300 K": [777, 579, 381, 191], "600 K": [843, 645, 446, 249], "900 K": [869, 671, 472, 274]}, "second": {"300 K": [759, 560, 363, 175], "600 K": [828, 630, 431, 234], "900 K": [856, 657, 459, 260]}, "third": {"300 K": [746, 547, 350, 157], "600 K": [812, 614, 415, 218], "900 K": [848, 650, 452, 254]}}, "conductivity_over_relaxation_time_1e18_per_ohm_m_s": {"300 K": [0.0021, 0.021, 0.2, 1.7], "600 K": [0.0012, 0.012, 0.12, 1.1], "900 K": [0.00092, 0.0092, 0.092, 0.88]}, "conductivity_over_relaxation_time_by_axis_1e18_per_ohm_m_s": {"best conducting": {"300 K": [0.0032, 0.032, 0.32, 2.8], "600 K": [0.0021, 0.021, 0.21, 1.9], "900 K": [0.0016, 0.016, 0.16, 1.6]}, "second": {"300 K": [0.0016, 0.016, 0.16, 1.3], "600 K": [0.0009, 0.009, 0.089, 0.83], "900 K": [0.00066, 0.0066, 0.066, 0.63]}, "third": {"300 K": [0.0014, 0.014, 0.14, 1.1], "600 K": [0.00069, 0.0069, 0.068, 0.61], "900 K": [0.00048, 0.0048, 0.047, 0.44]}}, "fermi_level_below_the_valence_band_top_eV": {"300 K": [-0.18, -0.12, -0.06, 0.01], "600 K": [-0.41, -0.29, -0.17, -0.05], "900 K": [-0.66, -0.48, -0.3, -0.12]}, "conductivity_mass_in_electron_masses": {"300 K": [14, 14, 14, 16], "600 K": [23, 23, 23, 25], "900 K": [31, 31, 31, 32]}, "seebeck_mass_in_electron_masses": {"300 K": [8.2, 8.2, 8.2, 8.0], "600 K": [7.0, 7.0, 6.9, 6.7], "900 K": [5.8, 5.8, 5.8, 5.6]}, "highest_power_factor_over_relaxation_time_1e10_W_per_m_K2_s": {"300 K": 5.6, "600 K": 6.5, "900 K": 6.3}, "doping_at_that_power_factor_per_cm3": {"300 K": 1e+21, "600 K": 1e+21, "900 K": 1e+21}, "seebeck_coefficient_at_that_power_factor_microvolt_per_K": {"300 K": 183, "600 K": 240, "900 K": 267}, "gap_of_these_bands_eV": 2.33}, "ground_state": {"method": "r²SCAN", "program": "dft", "energy_above_hull_meV_per_atom": 0, "magnetic_order": "none"}, "notes_on_the_results": {"notes": ["The holes are so heavy that they may hop rather than move in bands, which the calculation assumes.", "The bands have a gap of 2.33 eV, against a gap of 2.41 eV without spin–orbit coupling.", "Within 0.3 eV of their top, the valence bands have maxima at a point near k = (0.25, 0, 0.42) (2 valleys) and at the zone-boundary point k = (0.5, 0.5, −0.5) (one valley, shared by 2 bands, 0.15 eV lower). Here k is in the reciprocal axes of the conventional cell. Valleys with a barrier of under 15 meV between them count as one. Where two bands cross, the interpolation can make the crossing look like a valley.", "The sums count the calculated bands' states within 1.2 eV of the band edges, with BoltzTraP2's limit on the Fermi function's argument (fd._FD_XMAX) set to 60. For the second set, our script finds the mean squared velocity at each energy in bins of 0.005 meV, on up to eight randomly shifted k-meshes.", "BoltzTraP2 interpolated the bands from 1,875 k-points that symmetry leaves distinct, and misses further points near the edges by about 1 meV. The crystal's lattice planes lie up to 10.3 Å apart, so each k-point near a band edge was put on a line of 16 across the zone, at right angles to those planes. As a check, the sums were repeated with lines of half as many, and with a Fourier series that is smoother from one line to the next, each time with other random shifts. That changes the given tables of Seebeck coefficients and conductivities by 2% or less, with a coefficient's size taken as at least 86 μV/K and at most 500.", "The highest power factor is sought among the dopings of 10¹⁷ to 10²¹ per cm³ that give the coefficient the carriers' own sign, and leave the Fermi level within 0.5 eV of the gap. At 600 and 900 K it is still rising at one of those limits."]}, "run_times": {"this_property": ["r²SCAN+SOC single point with band energies, 3 runs (24 atoms, 36 k-points): from 31 s (bands at 45 k-points) to 52 s (bands at 90 k-points) on 16 vCPUs (AMD EPYC), summing to 2.2 min.", "r²SCAN+SOC single point with band energies, 10 runs (24 atoms, 36 k-points): from 79 s (bands at 170 k-points) to 9.8 min (bands at 169 k-points) on 16 vCPUs (Intel Xeon), summing to 40 min.", "BoltzTraP2, band interpolation and Boltzmann transport, 3 runs (24 atoms, 16 bands): from 20 s (943 irreducible k-points) to 38 s (1,875 irreducible k-points) on 4 vCPUs, summing to 80 s.", "BoltzTraP2, band interpolation and search for valleys (24 atoms, 16 bands, 185 irreducible k-points): 2 s on 4 vCPUs (Intel Xeon).", "Together these used 11 vCPU-hours."]}}